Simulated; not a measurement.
{"formula": "LaSnS3", "space_group": "Pnma", "property": "electric field gradients and quadrupole couplings", "method": {"name": "r²SCAN", "program": "dft", "known_error": "In our tests on 74 crystals, 83 quadrupole couplings of various elements lay typically 10% from the measured ones, and within 25% four times in five, though small ones can be far off."}, "notes": ["The gradients are for atoms at rest. Vzz is the tensor's principal value of largest size. A coupling is the size of eQVzz/h, for the isotope's tabulated quadrupole moment Q (Stone, IAEA, INDC(NDS)-0833, 2021). A site's number counts its element's sites in the structure's order.", "Spin–orbit coupling is left out, which can move the gradients at and beside Sn. In our tests it moved some heavy elements' by next to nothing, and Bi's in Bi₂Se₃ by over half."], "caution": "Some of these results are doubtful; see the notes after them.", "values": {"sites": {"La": {"Vzz_1e21_V_per_m2": 2.66, "asymmetry": 0.83, "Vzz_axis": "along b", "isotope": "139La", "quadrupole_coupling_size_MHz": 13.3, "highest_NQR_line_MHz": 2.63}, "Sn": {"Vzz_1e21_V_per_m2": -6.31, "asymmetry": 0.47}, "S1": {"Vzz_1e21_V_per_m2": 6.04, "asymmetry": 0.39, "isotope": "33S", "quadrupole_coupling_size_MHz": 10.1, "highest_NQR_line_MHz": 5.2}, "S2": {"Vzz_1e21_V_per_m2": 6.49, "asymmetry": 0.81, "isotope": "33S", "quadrupole_coupling_size_MHz": 10.9, "highest_NQR_line_MHz": 6.01}, "S3": {"Vzz_1e21_V_per_m2": -5.44, "asymmetry": 0.37, "isotope": "33S", "quadrupole_coupling_size_MHz": 9.13, "highest_NQR_line_MHz": 4.67}}}, "structure": {"cell": {"a": 7.903, "b": 4.172, "c": 13.809}, "sites": [["La", "4c", 0.0955, 0.25, 0.1672], ["Sn", "4c", 0.3428, 0.25, 0.938], ["S", "4c", 0.1786, 0.25, 0.781], ["S", "4c", 0.3495, 0.25, 0.51], ["S", "4c", 0.473, 0.25, 0.1236]], "relaxed_in": "r²SCAN", "starting_structure": "a calculated one from the Alexandria database"}, "ground_state": {"method": "r²SCAN", "program": "dft", "energy_above_hull_meV_per_atom": 92, "magnetic_order": "none"}, "notes_on_the_results": {"notes": ["At Sn, S1, S2 and S3, a coarser mesh of k-points may change the gradient by up to a quarter, or by 0.04 × 10²¹ V/m² where it is small.", "Where the asymmetry is near 1, Vzz's sign and axis say little."]}, "run_times": {"this_property": ["r²SCAN single point with electric field gradients, 2 runs (20 atoms): 11 s (210 k-points) and 25 s (416 k-points) on 16 vCPUs (AMD EPYC)."]}}